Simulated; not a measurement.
{"formula": "LuPtSb", "space_group": "F-43m", "property": "orbital make-up of the electronic states", "method": {"name": "r²SCAN, with Löwdin's projections of the states", "program": "our DFT code", "known_error": "In our tests on 61 crystals, our DFT code and VASP agreed within 0.05 eV on a centre and 1 point on a share nine times in ten, but another choice of orbitals often changes a share by 10 to 60% of itself, and typically moves a centre by 0.1 eV, or by 0.3 for an early metal's d and 0.7 for a metal's p."}, "notes": ["Our DFT code projects the states on free atoms' orbitals, made orthogonal by Löwdin's method, and our own script averages over energy, so counts and shares are approximate.", "A shell's centre is the mean energy of the middle 80% of its filled states, over all its element's atoms, and its marks are the means around their 10% and 90% points. Its count includes its share of the bonds, so a formally empty shell has one too.", "Energies are from the valence-band top, and states are counted down to −12 eV, or −17 for Lu 5d, Sb 5s and Sb 5p. A shell may have gaps between its marks, so its centre is a mean and needn't be a level. Weight in a distant band can pull a mark far out, and the centre too.", "The shares of the highest filled and the lowest empty state are means over any states that are degenerate with them. Those within 0.3 eV can differ, since a flatter band nearby can outweigh that state.", "The rest of the states lies in shells that aren't named, such as most elements' outer s, or in no orbital, as between the atoms. At the lowest empty state it is so large that the named shells are a poor description. Most metals' empty p shells aren't projected on, so their neighbours' counts and shares take in part of that weight.", "The d shell of Lu is wide enough to take in part of the neighbours' states, so its weight in the filled states can be too high.", "r²SCAN puts Lu's filled 4f levels too high, so their centre is too shallow.", "The remaining notes are on the crystal's structure and ground state.", "With spin–orbit coupling a gap in r²SCAN is usually too narrow, so it needn't be nearer the real one than the gap without."], "caution": "Some of these results are doubtful; see the notes after them.", "structure": {"cell": {"a": 6.494}, "sites": [["Lu", "4a", 0, 0, 0], ["Pt", "4c", 0.25, 0.25, 0.25], ["Sb", "4b", 0.5, 0.5, 0.5]], "relaxed_in": "r²SCAN", "starting_structure": "a calculated one from the Materials Project"}, "values": {"filled_shells": {"Lu 5d": {"electrons_per_atom": 2.2, "centre_eV": -3.45, "lower_mark_eV": null, "upper_mark_eV": -1.0}, "Lu 4f": {"electrons_per_atom": 14.0, "centre_eV": -5.21, "lower_mark_eV": -5.3, "upper_mark_eV": -5.0}, "Pt 5d": {"electrons_per_atom": 9.0, "centre_eV": -4.18, "lower_mark_eV": -5.5, "upper_mark_eV": -2.5}, "Sb 5s": {"electrons_per_atom": 1.5, "centre_eV": -10.45, "lower_mark_eV": -11.3, "upper_mark_eV": -5.5}, "Sb 5p": {"electrons_per_atom": 3.6, "centre_eV": -3.86, "lower_mark_eV": -6.3, "upper_mark_eV": -1.4}}, "shares_within_0.3_eV_of_the_valence_band_top_percent": {"Lu 5d": 65, "Sb 5p": 22, "Pt 5d": 5, "the rest": 7}, "shares_within_0.3_eV_of_the_conduction_band_bottom_percent": {"Sb 5s": 41, "Lu 5d": 17, "Sb 5p": 2, "Pt 5d": 1, "the rest": 39}, "shares_of_the_highest_filled_state_percent": {"Lu 5d": 75, "Sb 5p": 16, "Pt 5d": 2, "the rest": 7}, "shares_of_the_lowest_empty_state_percent": {"Sb 5s": 53, "the rest": 47}}, "ground_state": {"method": "r²SCAN", "program": "our DFT code", "energy_above_hull_meV_per_atom": 0, "magnetic_order": "none"}, "notes_on_the_results": {"notes": ["Part of Lu 5d lies far down, among the s bands, which pull its lower mark down to −8.5 eV, so that isn't given as a value.", "At the conduction-band bottom the band is so light that few k-points lie near it, so the shares within 0.3 eV of it may be off by 10 points.", "These states are calculated without spin–orbit coupling, which would split Lu 4f, Pt 5d and Sb 5p, and could mix or swap the make-up of the band edges.", "The remaining notes are on the crystal's structure and ground state.", "Without spin–orbit coupling, a narrow gap in r²SCAN of a compound of Sb, Te, Hg or Tl can be too wide as well as too narrow."]}, "run_times": {"this_property": ["Our DFT code, r²SCAN single point with density of states (3 atoms, 8×8×8 k-mesh, 15×15×15 k-mesh for the density of states): 12 s on 4 vCPUs (AMD EPYC)."]}}